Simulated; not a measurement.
{"series": "XPS lines: interstitial H in a stack of orthorhombic Hf₀.₅Zr₀.₅O₂(100) on amorphous SiO₂, by its depth at interface 2, orthorhombic Hf₀.₅Zr₀.₅O₂(100) over amorphous SiO₂", "what_changes": "its depth. The atom with the hole differs too, as each member says", "about": "These values are gathered from the members' own records, and the series may have further members that aren't given here. A pair of members is compared in the methods that have both. The methods disagree on it if two put it in opposite orders, each by more than any stated margin, and it's otherwise too close to tell if one is within that margin. Signs are counted likewise. A percentage is null where the mean size is within the margin. Agreement between methods doesn't show that they're right.", "quantities": [{"quantity": "the change that the defect makes in an atom's O 1s binding energy, in eV, with the defect in charge +1", "methods_and_checks": ["XPS binding energies by ΔSCF in VASP 6.6.1, with plane waves to 420 eV and PAW potentials, in the screened hybrid HSE06, the meta-GGA r²SCAN and the GGA PBEsol, each self-consistent. A binding energy is the total energy with one core electron taken from one atom, less the ground state's, with the atoms held. The valence electrons relax about the hole. The hole is spherical and has no spin, and the other core electrons are frozen, so there are no multiplets, spin–orbit splittings, satellites or widths. The structures were relaxed beforehand in our DFT code's HSE06. The runs have the one k-point (¼, ¼, ¼). The electron leaves the cell, and the hole's periodic images are removed by this study's own solution of Komsa and Pasquarello's model, with the layers' calculated optical permittivities. That leaves a lone hole at its nearest interface, with the thick layer on each side going on for ever, and with any layer of under 8.5 Å between them as it is. No layer has free carriers. The defect has the lowest form that a search found near its site, from starts that were built by rule or proposed by learned potentials. It's named as it was built, and its bonds show what it became. Only a few of the added and near atoms have a hole. Most near ones were picked for a bond to an added atom or for the largest change of their potential in our DFT code, so they aren't typical. Each charge has the spin that a search for lower electronic states found in our DFT code, and keeps it with the hole. Of the charges that stayed at the defect, those given are up to three that HSE06 has lowest as the Fermi level crosses the gap of orthorhombic Hf₀.₅Zr₀.₅O₂, with the one at its top, and the neutral one of a bare O vacancy. None under −4 was tried, and those over +4 only for some impurities and added protons. The defect's own images are removed by that model too, with static permittivities, and its cell is lined up with the clean stack at the far atoms. Each binding energy is calculated as a difference from the same line in a gas, and put on an absolute scale by the measured O 1s at 539.9 eV in H₂O (as given in Huang, J. Chem. Theory Comput., 20, 7990, 2024). A shift uses no measured value. The valence edge of orthorhombic Hf₀.₅Zr₀.₅O₂ is its bulk's, at the layer's middle in the clean stack, in each functional's own bands, and a crystal's includes spin–orbit coupling. Its distance from this cell's last filled level is our DFT code's, with r²SCAN's for PBEsol. A measurement from the Fermi level is higher by that level's height over the edge. Against measurements, this study's HSE06 values (r²SCAN's at metals) were off on average by 0.32 eV (28.4%) in 55 shifts of atoms at interfaces or defects (with the right sign in 50 of the 51 of 0.3 eV or more), 0.33 eV (12.1%) in 16 shifts between layers (with the right sign in 16 of the 16 of 0.3 eV or more) and 0.42 eV (42% of a typical shift of 1 eV) in 38 lines counted from another element's or from a metal's Fermi level. Our marks are 25% with nine right signs in ten for each of the first two groups, and 0.5 eV for the third. By those, the first misses. Without GeO₂'s values, whose miss led us to change Ge's PAW file, the first group was 0.29 eV (26.6%) off, and the first misses. 49 more measured values have no calculated one. A measured peak's assignment to a bonding is itself often inferred, and some were measured on another shell, as Ga's and Ge's 3d. Of the shifts in the first two groups, O's 12 were 0.50 eV (32.1%) off. As a test of the frozen core, HSE06's shifts between gas molecules were set against all-electron ΔSCF in PySCF: O 1s was, on average over 15 shifts, 0.02 eV (1%) off. Each value is one atom's, in one small model, and atoms of one bonding differ by a few tenths of an eV in a glass. The core is frozen but for the hole."], "members": [{"member": "interstitial H, 2.1 Å into the amorphous SiO₂ from interface 2: O230, bonded to the added H, with bonds to one H and one Si", "HSE06": 2.51, "r²SCAN": 2.5, "PBEsol": 2.31}, {"member": "interstitial H, 1.4 Å into the amorphous SiO₂ from interface 2: O208, bonded to the added H, with bonds to one H, one Si and one Zr", "HSE06": 3.41, "r²SCAN": 3.37, "PBEsol": 3.17}, {"member": "interstitial H, 1.0 Å into the amorphous SiO₂ from interface 2: O150, bonded to the added H, with bonds to one H, one Si and one Zr", "HSE06": 1.85, "r²SCAN": 1.85, "PBEsol": 1.68}, {"member": "interstitial H, 0.4 Å into the orthorhombic Hf₀.₅Zr₀.₅O₂ from interface 2: O124, bonded to the added H, with bonds to one H, one Hf and one Zr", "HSE06": 2.37, "r²SCAN": 2.34, "PBEsol": 2.14}, {"member": "interstitial H, 2.2 Å into the orthorhombic Hf₀.₅Zr₀.₅O₂ from interface 2: O91, bonded to the added H, with bonds to one H, one Hf and one Zr", "HSE06": 2.1, "r²SCAN": 2.05, "PBEsol": 1.86}, {"member": "interstitial H, 4.0 Å into the orthorhombic Hf₀.₅Zr₀.₅O₂ from interface 2: O93, bonded to the added H, with bonds to two Hf, one H and one Zr", "HSE06": 2.17, "r²SCAN": 2.15, "PBEsol": 1.95}], "agreement": {"margin": 0.1, "all methods": {"on_each_member's_sign": {"agree": 6, "disagree": 0}, "on_each_pair's_order": {"agree": 14, "disagree": 0, "too_close_to_tell": 1}}, "r²SCAN against HSE06": {"on_each_member's_sign": {"agree": 6, "disagree": 0}, "on_each_pair's_order": {"agree": 14, "disagree": 0, "too_close_to_tell": 1}, "mean_difference": -0.025, "mean_absolute_difference_as_percent_of_the_mean_size": 1.0, "mean_absolute_difference_in_changes_between_members_as_percent_of_their_mean_size": 3.8}, "PBEsol against HSE06": {"on_each_member's_sign": {"agree": 6, "disagree": 0}, "on_each_pair's_order": {"agree": 14, "disagree": 0, "too_close_to_tell": 1}, "mean_difference": -0.217, "mean_absolute_difference_as_percent_of_the_mean_size": 9.0, "mean_absolute_difference_in_changes_between_members_as_percent_of_their_mean_size": 5.2}}}, {"quantity": "the change that the defect makes in an atom's Si 2p binding energy, in eV, with the defect in charge +1", "methods_and_checks": ["XPS binding energies by ΔSCF in VASP 6.6.1, with plane waves to 420 eV and PAW potentials, in the screened hybrid HSE06, the meta-GGA r²SCAN and the GGA PBEsol, each self-consistent. A binding energy is the total energy with one core electron taken from one atom, less the ground state's, with the atoms held. The valence electrons relax about the hole. The hole is spherical and has no spin, and the other core electrons are frozen, so there are no multiplets, spin–orbit splittings, satellites or widths. The structures were relaxed beforehand in our DFT code's HSE06. The runs have the one k-point (¼, ¼, ¼). The electron leaves the cell, and the hole's periodic images are removed by this study's own solution of Komsa and Pasquarello's model, with the layers' calculated optical permittivities. That leaves a lone hole at its nearest interface, with the thick layer on each side going on for ever, and with any layer of under 8.5 Å between them as it is. No layer has free carriers. The defect has the lowest form that a search found near its site, from starts that were built by rule or proposed by learned potentials. It's named as it was built, and its bonds show what it became. Only a few of the added and near atoms have a hole. Most near ones were picked for a bond to an added atom or for the largest change of their potential in our DFT code, so they aren't typical. Each charge has the spin that a search for lower electronic states found in our DFT code, and keeps it with the hole. Of the charges that stayed at the defect, those given are up to three that HSE06 has lowest as the Fermi level crosses the gap of orthorhombic Hf₀.₅Zr₀.₅O₂, with the one at its top, and the neutral one of a bare O vacancy. None under −4 was tried, and those over +4 only for some impurities and added protons. The defect's own images are removed by that model too, with static permittivities, and its cell is lined up with the clean stack at the far atoms. Each binding energy is calculated as a difference from the same line in a gas, and put on an absolute scale by the measured Si 2p at 107.3 eV in SiH₄ (as given in Ozaki, arXiv:1607.05544, 2016). A shift uses no measured value. The valence edge of orthorhombic Hf₀.₅Zr₀.₅O₂ is its bulk's, at the layer's middle in the clean stack, in each functional's own bands, and a crystal's includes spin–orbit coupling. Its distance from this cell's last filled level is our DFT code's, with r²SCAN's for PBEsol. A measurement from the Fermi level is higher by that level's height over the edge. Against measurements, this study's HSE06 values (r²SCAN's at metals) were off on average by 0.32 eV (28.4%) in 55 shifts of atoms at interfaces or defects (with the right sign in 50 of the 51 of 0.3 eV or more), 0.33 eV (12.1%) in 16 shifts between layers (with the right sign in 16 of the 16 of 0.3 eV or more) and 0.42 eV (42% of a typical shift of 1 eV) in 38 lines counted from another element's or from a metal's Fermi level. Our marks are 25% with nine right signs in ten for each of the first two groups, and 0.5 eV for the third. By those, the first misses. Without GeO₂'s values, whose miss led us to change Ge's PAW file, the first group was 0.29 eV (26.6%) off, and the first misses. 49 more measured values have no calculated one. A measured peak's assignment to a bonding is itself often inferred, and some were measured on another shell, as Ga's and Ge's 3d. Of the shifts in the first two groups, Si's 36 were 0.20 eV (10.8%) off. As a test of the frozen core, HSE06's shifts between gas molecules were set against all-electron ΔSCF in PySCF: Si 2p was, on average over 5 shifts, 0.26 eV (12%) too large. Each value is one atom's, in one small model, and atoms of one bonding differ by a few tenths of an eV in a glass. The core is frozen but for the hole."], "members": [{"member": "interstitial H, 2.1 Å into the amorphous SiO₂ from interface 2: Si174, 7.3 Å from the defect's centre, with bonds to four O", "HSE06": 0.08, "r²SCAN": 0.07, "PBEsol": 0.06}, {"member": "interstitial H, 1.0 Å into the amorphous SiO₂ from interface 2: Si174, 3.9 Å from the defect's centre, with bonds to four O", "HSE06": 0.11, "r²SCAN": 0.1, "PBEsol": 0.09}, {"member": "interstitial H, 0.4 Å into the orthorhombic Hf₀.₅Zr₀.₅O₂ from interface 2: Si174, 3.5 Å from the defect's centre, with bonds to four O", "HSE06": 0.22, "r²SCAN": 0.21, "PBEsol": 0.19}], "agreement": {"margin": 0.1, "all methods": {"on_each_member's_sign": {"agree": 1, "disagree": 0, "too_close_to_tell": 2}, "on_each_pair's_order": {"agree": 1, "disagree": 0, "too_close_to_tell": 2}}, "r²SCAN against HSE06": {"on_each_member's_sign": {"agree": 1, "disagree": 0, "too_close_to_tell": 2}, "on_each_pair's_order": {"agree": 2, "disagree": 0, "too_close_to_tell": 1}, "mean_difference": -0.01, "mean_absolute_difference_as_percent_of_the_mean_size": 7.3, "mean_absolute_difference_in_changes_between_members_as_percent_of_their_mean_size": null}, "PBEsol against HSE06": {"on_each_member's_sign": {"agree": 1, "disagree": 0, "too_close_to_tell": 2}, "on_each_pair's_order": {"agree": 1, "disagree": 0, "too_close_to_tell": 2}, "mean_difference": -0.0233, "mean_absolute_difference_as_percent_of_the_mean_size": 17.1, "mean_absolute_difference_in_changes_between_members_as_percent_of_their_mean_size": null}}}, {"quantity": "the change that the defect makes in an atom's Zr 3d binding energy, in eV, with the defect in charge +1", "methods_and_checks": ["XPS binding energies by ΔSCF in VASP 6.6.1, with plane waves to 420 eV and PAW potentials, in the screened hybrid HSE06, the meta-GGA r²SCAN and the GGA PBEsol, each self-consistent. A binding energy is the total energy with one core electron taken from one atom, less the ground state's, with the atoms held. The valence electrons relax about the hole. The hole is spherical and has no spin, and the other core electrons are frozen, so there are no multiplets, spin–orbit splittings, satellites or widths. The structures were relaxed beforehand in our DFT code's HSE06. The runs have the one k-point (¼, ¼, ¼). The electron leaves the cell, and the hole's periodic images are removed by this study's own solution of Komsa and Pasquarello's model, with the layers' calculated optical permittivities. That leaves a lone hole at its nearest interface, with the thick layer on each side going on for ever, and with any layer of under 8.5 Å between them as it is. No layer has free carriers. The defect has the lowest form that a search found near its site, from starts that were built by rule or proposed by learned potentials. It's named as it was built, and its bonds show what it became. Only a few of the added and near atoms have a hole. Most near ones were picked for a bond to an added atom or for the largest change of their potential in our DFT code, so they aren't typical. Each charge has the spin that a search for lower electronic states found in our DFT code, and keeps it with the hole. Of the charges that stayed at the defect, those given are up to three that HSE06 has lowest as the Fermi level crosses the gap of orthorhombic Hf₀.₅Zr₀.₅O₂, with the one at its top, and the neutral one of a bare O vacancy. None under −4 was tried, and those over +4 only for some impurities and added protons. The defect's own images are removed by that model too, with static permittivities, and its cell is lined up with the clean stack at the far atoms. Each binding energy is calculated as a difference from the same line in a gas. A shift uses no measured value. The valence edge of orthorhombic Hf₀.₅Zr₀.₅O₂ is its bulk's, at the layer's middle in the clean stack, in each functional's own bands, and a crystal's includes spin–orbit coupling. Its distance from this cell's last filled level is our DFT code's, with r²SCAN's for PBEsol. A measurement from the Fermi level is higher by that level's height over the edge. Against measurements, this study's HSE06 values (r²SCAN's at metals) were off on average by 0.32 eV (28.4%) in 55 shifts of atoms at interfaces or defects (with the right sign in 50 of the 51 of 0.3 eV or more), 0.33 eV (12.1%) in 16 shifts between layers (with the right sign in 16 of the 16 of 0.3 eV or more) and 0.42 eV (42% of a typical shift of 1 eV) in 38 lines counted from another element's or from a metal's Fermi level. Our marks are 25% with nine right signs in ten for each of the first two groups, and 0.5 eV for the third. By those, the first misses. Without GeO₂'s values, whose miss led us to change Ge's PAW file, the first group was 0.29 eV (26.6%) off, and the first misses. 49 more measured values have no calculated one. A measured peak's assignment to a bonding is itself often inferred, and some were measured on another shell, as Ga's and Ge's 3d. As a test of the frozen core, HSE06's shifts between gas molecules were set against all-electron ΔSCF in PySCF: Zr 3d was, in one shift, 0.09 eV (4%) too large. Each value is one atom's, in one small model, and atoms of one bonding differ by a few tenths of an eV in a glass. The core is frozen but for the hole."], "members": [{"member": "interstitial H, 2.1 Å into the amorphous SiO₂ from interface 2: Zr2, 6.2 Å from the defect's centre, with bonds to seven O", "HSE06": 0.27, "r²SCAN": 0.26, "PBEsol": 0.24}, {"member": "interstitial H, 1.4 Å into the amorphous SiO₂ from interface 2: Zr4, 3.0 Å from the defect's centre, with bonds to seven O", "HSE06": 0.61, "r²SCAN": 0.57, "PBEsol": 0.53}, {"member": "interstitial H, 1.0 Å into the amorphous SiO₂ from interface 2: Zr2, 6.9 Å from the defect's centre, with bonds to seven O", "HSE06": 0.14, "r²SCAN": 0.13, "PBEsol": 0.12}, {"member": "interstitial H, 0.4 Å into the orthorhombic Hf₀.₅Zr₀.₅O₂ from interface 2: Zr2, 2.6 Å from the defect's centre, with bonds to seven O", "HSE06": 0.46, "r²SCAN": 0.44, "PBEsol": 0.4}, {"member": "interstitial H, 2.2 Å into the orthorhombic Hf₀.₅Zr₀.₅O₂ from interface 2: Zr14, 3.8 Å from the defect's centre, with bonds to seven O", "HSE06": 0.26, "r²SCAN": 0.25, "PBEsol": 0.22}, {"member": "interstitial H, 2.2 Å into the orthorhombic Hf₀.₅Zr₀.₅O₂ from interface 2: Zr25, 5.4 Å from the defect's centre, with bonds to seven O", "HSE06": 0.16, "r²SCAN": 0.15, "PBEsol": 0.13}, {"member": "interstitial H, 4.0 Å into the orthorhombic Hf₀.₅Zr₀.₅O₂ from interface 2: Zr13, 3.0 Å from the defect's centre, with bonds to seven O", "HSE06": 0.2, "r²SCAN": 0.18, "PBEsol": 0.16}], "agreement": {"margin": 0.1, "all methods": {"on_each_member's_sign": {"agree": 7, "disagree": 0}, "on_each_pair's_order": {"agree": 13, "disagree": 0, "too_close_to_tell": 8}}, "r²SCAN against HSE06": {"on_each_member's_sign": {"agree": 7, "disagree": 0}, "on_each_pair's_order": {"agree": 14, "disagree": 0, "too_close_to_tell": 7}, "mean_difference": -0.0171, "mean_absolute_difference_as_percent_of_the_mean_size": 5.7, "mean_absolute_difference_in_changes_between_members_as_percent_of_their_mean_size": 5.8}, "PBEsol against HSE06": {"on_each_member's_sign": {"agree": 7, "disagree": 0}, "on_each_pair's_order": {"agree": 13, "disagree": 0, "too_close_to_tell": 8}, "mean_difference": -0.0429, "mean_absolute_difference_as_percent_of_the_mean_size": 14.3, "mean_absolute_difference_in_changes_between_members_as_percent_of_their_mean_size": 12.0}}}, {"quantity": "the change that the defect makes in an atom's Hf 4f binding energy, in eV, with the defect in charge +1", "methods_and_checks": ["XPS binding energies by ΔSCF in VASP 6.6.1, with plane waves to 420 eV and PAW potentials, in the screened hybrid HSE06, the meta-GGA r²SCAN and the GGA PBEsol, each self-consistent. A binding energy is the total energy with one core electron taken from one atom, less the ground state's, with the atoms held. The valence electrons relax about the hole. The hole is spherical and has no spin, and the other core electrons are frozen, so there are no multiplets, spin–orbit splittings, satellites or widths. The structures were relaxed beforehand in our DFT code's HSE06. The runs have the one k-point (¼, ¼, ¼). The electron leaves the cell, and the hole's periodic images are removed by this study's own solution of Komsa and Pasquarello's model, with the layers' calculated optical permittivities. That leaves a lone hole at its nearest interface, with the thick layer on each side going on for ever, and with any layer of under 8.5 Å between them as it is. No layer has free carriers. The defect has the lowest form that a search found near its site, from starts that were built by rule or proposed by learned potentials. It's named as it was built, and its bonds show what it became. Only a few of the added and near atoms have a hole. Most near ones were picked for a bond to an added atom or for the largest change of their potential in our DFT code, so they aren't typical. Each charge has the spin that a search for lower electronic states found in our DFT code, and keeps it with the hole. Of the charges that stayed at the defect, those given are up to three that HSE06 has lowest as the Fermi level crosses the gap of orthorhombic Hf₀.₅Zr₀.₅O₂, with the one at its top, and the neutral one of a bare O vacancy. None under −4 was tried, and those over +4 only for some impurities and added protons. The defect's own images are removed by that model too, with static permittivities, and its cell is lined up with the clean stack at the far atoms. Each binding energy is calculated as a difference from the same line in a gas. A shift uses no measured value. The valence edge of orthorhombic Hf₀.₅Zr₀.₅O₂ is its bulk's, at the layer's middle in the clean stack, in each functional's own bands, and a crystal's includes spin–orbit coupling. Its distance from this cell's last filled level is our DFT code's, with r²SCAN's for PBEsol. A measurement from the Fermi level is higher by that level's height over the edge. Against measurements, this study's HSE06 values (r²SCAN's at metals) were off on average by 0.32 eV (28.4%) in 55 shifts of atoms at interfaces or defects (with the right sign in 50 of the 51 of 0.3 eV or more), 0.33 eV (12.1%) in 16 shifts between layers (with the right sign in 16 of the 16 of 0.3 eV or more) and 0.42 eV (42% of a typical shift of 1 eV) in 38 lines counted from another element's or from a metal's Fermi level. Our marks are 25% with nine right signs in ten for each of the first two groups, and 0.5 eV for the third. By those, the first misses. Without GeO₂'s values, whose miss led us to change Ge's PAW file, the first group was 0.29 eV (26.6%) off, and the first misses. 49 more measured values have no calculated one. A measured peak's assignment to a bonding is itself often inferred, and some were measured on another shell, as Ga's and Ge's 3d. As a test of the frozen core, HSE06's shifts between gas molecules were set against all-electron ΔSCF in PySCF: Hf 4f was, on average over 3 shifts, 0.29 eV (21%) too large. Each value is one atom's, in one small model, and atoms of one bonding differ by a few tenths of an eV in a glass. The core is frozen but for the hole."], "members": [{"member": "interstitial H, 1.4 Å into the amorphous SiO₂ from interface 2: Hf8, 3.8 Å from the defect's centre, with bonds to seven O", "HSE06": 0.2, "r²SCAN": 0.19, "PBEsol": 0.17}, {"member": "interstitial H, 2.2 Å into the orthorhombic Hf₀.₅Zr₀.₅O₂ from interface 2: Hf16, 6.2 Å from the defect's centre, with bonds to seven O", "HSE06": 0.13, "r²SCAN": 0.12, "PBEsol": 0.1}, {"member": "interstitial H, 4.0 Å into the orthorhombic Hf₀.₅Zr₀.₅O₂ from interface 2: Hf17, 2.7 Å from the defect's centre, with bonds to seven O", "HSE06": 0.21, "r²SCAN": 0.2, "PBEsol": 0.18}, {"member": "interstitial H, 4.0 Å into the orthorhombic Hf₀.₅Zr₀.₅O₂ from interface 2: Hf8, 2.7 Å from the defect's centre, with bonds to seven O", "HSE06": 0.26, "r²SCAN": 0.24, "PBEsol": 0.21}], "agreement": {"margin": 0.1, "all methods": {"on_each_member's_sign": {"agree": 3, "disagree": 0, "too_close_to_tell": 1}, "on_each_pair's_order": {"agree": 1, "disagree": 0, "too_close_to_tell": 5}}, "r²SCAN against HSE06": {"on_each_member's_sign": {"agree": 4, "disagree": 0}, "on_each_pair's_order": {"agree": 1, "disagree": 0, "too_close_to_tell": 5}, "mean_difference": -0.0125, "mean_absolute_difference_as_percent_of_the_mean_size": 6.3, "mean_absolute_difference_in_changes_between_members_as_percent_of_their_mean_size": null}, "PBEsol against HSE06": {"on_each_member's_sign": {"agree": 3, "disagree": 0, "too_close_to_tell": 1}, "on_each_pair's_order": {"agree": 1, "disagree": 0, "too_close_to_tell": 5}, "mean_difference": -0.035, "mean_absolute_difference_as_percent_of_the_mean_size": 17.5, "mean_absolute_difference_in_changes_between_members_as_percent_of_their_mean_size": null}}}, {"quantity": "the change that the defect makes in an atom's O 1s binding energy, in eV, with the defect in charge −1", "methods_and_checks": ["XPS binding energies by ΔSCF in VASP 6.6.1, with plane waves to 420 eV and PAW potentials, in the screened hybrid HSE06, the meta-GGA r²SCAN and the GGA PBEsol, each self-consistent. A binding energy is the total energy with one core electron taken from one atom, less the ground state's, with the atoms held. The valence electrons relax about the hole. The hole is spherical and has no spin, and the other core electrons are frozen, so there are no multiplets, spin–orbit splittings, satellites or widths. The structures were relaxed beforehand in our DFT code's HSE06. The runs have the one k-point (¼, ¼, ¼). The electron leaves the cell, and the hole's periodic images are removed by this study's own solution of Komsa and Pasquarello's model, with the layers' calculated optical permittivities. That leaves a lone hole at its nearest interface, with the thick layer on each side going on for ever, and with any layer of under 8.5 Å between them as it is. No layer has free carriers. The defect has the lowest form that a search found near its site, from starts that were built by rule or proposed by learned potentials. It's named as it was built, and its bonds show what it became. Only a few of the added and near atoms have a hole. Most near ones were picked for a bond to an added atom or for the largest change of their potential in our DFT code, so they aren't typical. Each charge has the spin that a search for lower electronic states found in our DFT code, and keeps it with the hole. Of the charges that stayed at the defect, those given are up to three that HSE06 has lowest as the Fermi level crosses the gap of orthorhombic Hf₀.₅Zr₀.₅O₂, with the one at its top, and the neutral one of a bare O vacancy. None under −4 was tried, and those over +4 only for some impurities and added protons. The defect's own images are removed by that model too, with static permittivities, and its cell is lined up with the clean stack at the far atoms. Each binding energy is calculated as a difference from the same line in a gas, and put on an absolute scale by the measured O 1s at 539.9 eV in H₂O (as given in Huang, J. Chem. Theory Comput., 20, 7990, 2024). A shift uses no measured value. The valence edge of orthorhombic Hf₀.₅Zr₀.₅O₂ is its bulk's, at the layer's middle in the clean stack, in each functional's own bands, and a crystal's includes spin–orbit coupling. Its distance from this cell's last filled level is our DFT code's, with r²SCAN's for PBEsol. A measurement from the Fermi level is higher by that level's height over the edge. Against measurements, this study's HSE06 values (r²SCAN's at metals) were off on average by 0.32 eV (28.4%) in 55 shifts of atoms at interfaces or defects (with the right sign in 50 of the 51 of 0.3 eV or more), 0.33 eV (12.1%) in 16 shifts between layers (with the right sign in 16 of the 16 of 0.3 eV or more) and 0.42 eV (42% of a typical shift of 1 eV) in 38 lines counted from another element's or from a metal's Fermi level. Our marks are 25% with nine right signs in ten for each of the first two groups, and 0.5 eV for the third. By those, the first misses. Without GeO₂'s values, whose miss led us to change Ge's PAW file, the first group was 0.29 eV (26.6%) off, and the first misses. 49 more measured values have no calculated one. A measured peak's assignment to a bonding is itself often inferred, and some were measured on another shell, as Ga's and Ge's 3d. Of the shifts in the first two groups, O's 12 were 0.50 eV (32.1%) off. As a test of the frozen core, HSE06's shifts between gas molecules were set against all-electron ΔSCF in PySCF: O 1s was, on average over 15 shifts, 0.02 eV (1%) off. Each value is one atom's, in one small model, and atoms of one bonding differ by a few tenths of an eV in a glass. The core is frozen but for the hole."], "members": [{"member": "interstitial H, 0.4 Å into the amorphous SiO₂ from interface 2: O124, 2.4 Å from the defect's centre, with bonds to two Zr and one Hf", "HSE06": -0.32, "r²SCAN": -0.3, "PBEsol": -0.27}, {"member": "interstitial H, 0.4 Å into the amorphous SiO₂ from interface 2: O230, 6.3 Å from the defect's centre, with bonds to one Hf and one Si", "HSE06": -0.2, "r²SCAN": -0.19, "PBEsol": -0.18}, {"member": "interstitial H, 0.4 Å into the amorphous SiO₂ from interface 2: O150, 5.4 Å from the defect's centre, with bonds to one Hf, one Si and one Zr", "HSE06": -0.21, "r²SCAN": -0.2, "PBEsol": -0.18}, {"member": "interstitial H, 1.1 Å into the orthorhombic Hf₀.₅Zr₀.₅O₂ from interface 2: O208, 2.6 Å from the defect's centre, with bonds to one Si and one Zr", "HSE06": -0.25, "r²SCAN": -0.23, "PBEsol": -0.21}, {"member": "interstitial H, 3.4 Å into the orthorhombic Hf₀.₅Zr₀.₅O₂ from interface 2: O93, 2.1 Å from the defect's centre, with bonds to two Hf and two Zr", "HSE06": -0.25, "r²SCAN": -0.25, "PBEsol": -0.19}, {"member": "interstitial H, 4.1 Å into the orthorhombic Hf₀.₅Zr₀.₅O₂ from interface 2: O91, 4.2 Å from the defect's centre, with bonds to two Hf and one Zr", "HSE06": -0.06, "r²SCAN": -0.06, "PBEsol": -0.04}], "agreement": {"margin": 0.1, "all methods": {"on_each_member's_sign": {"agree": 5, "disagree": 0, "too_close_to_tell": 1}, "on_each_pair's_order": {"agree": 5, "disagree": 0, "too_close_to_tell": 10}}, "r²SCAN against HSE06": {"on_each_member's_sign": {"agree": 5, "disagree": 0, "too_close_to_tell": 1}, "on_each_pair's_order": {"agree": 6, "disagree": 0, "too_close_to_tell": 9}, "mean_difference": 0.01, "mean_absolute_difference_as_percent_of_the_mean_size": 4.7, "mean_absolute_difference_in_changes_between_members_as_percent_of_their_mean_size": null}, "PBEsol against HSE06": {"on_each_member's_sign": {"agree": 5, "disagree": 0, "too_close_to_tell": 1}, "on_each_pair's_order": {"agree": 5, "disagree": 0, "too_close_to_tell": 10}, "mean_difference": 0.0367, "mean_absolute_difference_as_percent_of_the_mean_size": 17.1, "mean_absolute_difference_in_changes_between_members_as_percent_of_their_mean_size": null}}}, {"quantity": "the change that the defect makes in an atom's Zr 3d binding energy, in eV, with the defect in charge −1", "methods_and_checks": ["XPS binding energies by ΔSCF in VASP 6.6.1, with plane waves to 420 eV and PAW potentials, in the screened hybrid HSE06, the meta-GGA r²SCAN and the GGA PBEsol, each self-consistent. A binding energy is the total energy with one core electron taken from one atom, less the ground state's, with the atoms held. The valence electrons relax about the hole. The hole is spherical and has no spin, and the other core electrons are frozen, so there are no multiplets, spin–orbit splittings, satellites or widths. The structures were relaxed beforehand in our DFT code's HSE06. The runs have the one k-point (¼, ¼, ¼). The electron leaves the cell, and the hole's periodic images are removed by this study's own solution of Komsa and Pasquarello's model, with the layers' calculated optical permittivities. That leaves a lone hole at its nearest interface, with the thick layer on each side going on for ever, and with any layer of under 8.5 Å between them as it is. No layer has free carriers. The defect has the lowest form that a search found near its site, from starts that were built by rule or proposed by learned potentials. It's named as it was built, and its bonds show what it became. Only a few of the added and near atoms have a hole. Most near ones were picked for a bond to an added atom or for the largest change of their potential in our DFT code, so they aren't typical. Each charge has the spin that a search for lower electronic states found in our DFT code, and keeps it with the hole. Of the charges that stayed at the defect, those given are up to three that HSE06 has lowest as the Fermi level crosses the gap of orthorhombic Hf₀.₅Zr₀.₅O₂, with the one at its top, and the neutral one of a bare O vacancy. None under −4 was tried, and those over +4 only for some impurities and added protons. The defect's own images are removed by that model too, with static permittivities, and its cell is lined up with the clean stack at the far atoms. Each binding energy is calculated as a difference from the same line in a gas. A shift uses no measured value. The valence edge of orthorhombic Hf₀.₅Zr₀.₅O₂ is its bulk's, at the layer's middle in the clean stack, in each functional's own bands, and a crystal's includes spin–orbit coupling. Its distance from this cell's last filled level is our DFT code's, with r²SCAN's for PBEsol. A measurement from the Fermi level is higher by that level's height over the edge. Against measurements, this study's HSE06 values (r²SCAN's at metals) were off on average by 0.32 eV (28.4%) in 55 shifts of atoms at interfaces or defects (with the right sign in 50 of the 51 of 0.3 eV or more), 0.33 eV (12.1%) in 16 shifts between layers (with the right sign in 16 of the 16 of 0.3 eV or more) and 0.42 eV (42% of a typical shift of 1 eV) in 38 lines counted from another element's or from a metal's Fermi level. Our marks are 25% with nine right signs in ten for each of the first two groups, and 0.5 eV for the third. By those, the first misses. Without GeO₂'s values, whose miss led us to change Ge's PAW file, the first group was 0.29 eV (26.6%) off, and the first misses. 49 more measured values have no calculated one. A measured peak's assignment to a bonding is itself often inferred, and some were measured on another shell, as Ga's and Ge's 3d. As a test of the frozen core, HSE06's shifts between gas molecules were set against all-electron ΔSCF in PySCF: Zr 3d was, in one shift, 0.09 eV (4%) too large. Each value is one atom's, in one small model, and atoms of one bonding differ by a few tenths of an eV in a glass. The core is frozen but for the hole."], "members": [{"member": "interstitial H, 0.4 Å into the amorphous SiO₂ from interface 2: Zr2, bonded to the added H, with bonds to six O and one H", "note": "Another record of it has -0.44 in HSE06. Another record of it has -0.41 in r²SCAN. Another record of it has -0.39 in PBEsol.", "HSE06": -0.43, "r²SCAN": -0.4, "PBEsol": -0.38}, {"member": "interstitial H, 1.1 Å into the orthorhombic Hf₀.₅Zr₀.₅O₂ from interface 2: Zr4, bonded to the added H, with bonds to seven O and one H", "HSE06": -0.74, "r²SCAN": -0.67, "PBEsol": -0.65}, {"member": "interstitial H, 3.4 Å into the orthorhombic Hf₀.₅Zr₀.₅O₂ from interface 2: Zr13, bonded to the added H, with bonds to seven O and one H", "HSE06": -0.64, "r²SCAN": -0.58, "PBEsol": -0.54}, {"member": "interstitial H, 4.1 Å into the orthorhombic Hf₀.₅Zr₀.₅O₂ from interface 2: Zr14, bonded to the added H, with bonds to seven O and one H", "HSE06": -0.18, "r²SCAN": -0.17, "PBEsol": -0.17}, {"member": "interstitial H, 4.1 Å into the orthorhombic Hf₀.₅Zr₀.₅O₂ from interface 2: Zr25, bonded to the added H, with bonds to seven O and one H", "HSE06": -0.14, "r²SCAN": -0.13, "PBEsol": -0.14}], "agreement": {"margin": 0.1, "all methods": {"on_each_member's_sign": {"agree": 5, "disagree": 0}, "on_each_pair's_order": {"agree": 8, "disagree": 0, "too_close_to_tell": 2}}, "r²SCAN against HSE06": {"on_each_member's_sign": {"agree": 5, "disagree": 0}, "on_each_pair's_order": {"agree": 8, "disagree": 0, "too_close_to_tell": 2}, "mean_difference": 0.036, "mean_absolute_difference_as_percent_of_the_mean_size": 8.5, "mean_absolute_difference_in_changes_between_members_as_percent_of_their_mean_size": 10.2}, "PBEsol against HSE06": {"on_each_member's_sign": {"agree": 5, "disagree": 0}, "on_each_pair's_order": {"agree": 8, "disagree": 0, "too_close_to_tell": 2}, "mean_difference": 0.05, "mean_absolute_difference_as_percent_of_the_mean_size": 11.7, "mean_absolute_difference_in_changes_between_members_as_percent_of_their_mean_size": 16.9}}}, {"quantity": "the change that the defect makes in an atom's Hf 4f binding energy, in eV, with the defect in charge −1", "methods_and_checks": ["XPS binding energies by ΔSCF in VASP 6.6.1, with plane waves to 420 eV and PAW potentials, in the screened hybrid HSE06, the meta-GGA r²SCAN and the GGA PBEsol, each self-consistent. A binding energy is the total energy with one core electron taken from one atom, less the ground state's, with the atoms held. The valence electrons relax about the hole. The hole is spherical and has no spin, and the other core electrons are frozen, so there are no multiplets, spin–orbit splittings, satellites or widths. The structures were relaxed beforehand in our DFT code's HSE06. The runs have the one k-point (¼, ¼, ¼). The electron leaves the cell, and the hole's periodic images are removed by this study's own solution of Komsa and Pasquarello's model, with the layers' calculated optical permittivities. That leaves a lone hole at its nearest interface, with the thick layer on each side going on for ever, and with any layer of under 8.5 Å between them as it is. No layer has free carriers. The defect has the lowest form that a search found near its site, from starts that were built by rule or proposed by learned potentials. It's named as it was built, and its bonds show what it became. Only a few of the added and near atoms have a hole. Most near ones were picked for a bond to an added atom or for the largest change of their potential in our DFT code, so they aren't typical. Each charge has the spin that a search for lower electronic states found in our DFT code, and keeps it with the hole. Of the charges that stayed at the defect, those given are up to three that HSE06 has lowest as the Fermi level crosses the gap of orthorhombic Hf₀.₅Zr₀.₅O₂, with the one at its top, and the neutral one of a bare O vacancy. None under −4 was tried, and those over +4 only for some impurities and added protons. The defect's own images are removed by that model too, with static permittivities, and its cell is lined up with the clean stack at the far atoms. Each binding energy is calculated as a difference from the same line in a gas. A shift uses no measured value. The valence edge of orthorhombic Hf₀.₅Zr₀.₅O₂ is its bulk's, at the layer's middle in the clean stack, in each functional's own bands, and a crystal's includes spin–orbit coupling. Its distance from this cell's last filled level is our DFT code's, with r²SCAN's for PBEsol. A measurement from the Fermi level is higher by that level's height over the edge. Against measurements, this study's HSE06 values (r²SCAN's at metals) were off on average by 0.32 eV (28.4%) in 55 shifts of atoms at interfaces or defects (with the right sign in 50 of the 51 of 0.3 eV or more), 0.33 eV (12.1%) in 16 shifts between layers (with the right sign in 16 of the 16 of 0.3 eV or more) and 0.42 eV (42% of a typical shift of 1 eV) in 38 lines counted from another element's or from a metal's Fermi level. Our marks are 25% with nine right signs in ten for each of the first two groups, and 0.5 eV for the third. By those, the first misses. Without GeO₂'s values, whose miss led us to change Ge's PAW file, the first group was 0.29 eV (26.6%) off, and the first misses. 49 more measured values have no calculated one. A measured peak's assignment to a bonding is itself often inferred, and some were measured on another shell, as Ga's and Ge's 3d. As a test of the frozen core, HSE06's shifts between gas molecules were set against all-electron ΔSCF in PySCF: Hf 4f was, on average over 3 shifts, 0.29 eV (21%) too large. Each value is one atom's, in one small model, and atoms of one bonding differ by a few tenths of an eV in a glass. The core is frozen but for the hole."], "members": [{"member": "interstitial H, 1.1 Å into the orthorhombic Hf₀.₅Zr₀.₅O₂ from interface 2: Hf8, bonded to the added H, with bonds to six O and one H", "HSE06": -0.44, "r²SCAN": -0.43, "PBEsol": -0.4}, {"member": "interstitial H, 3.4 Å into the orthorhombic Hf₀.₅Zr₀.₅O₂ from interface 2: Hf17, bonded to the added H, with bonds to seven O and one H", "HSE06": -0.24, "r²SCAN": -0.22, "PBEsol": -0.22}, {"member": "interstitial H, 3.4 Å into the orthorhombic Hf₀.₅Zr₀.₅O₂ from interface 2: Hf8, bonded to the added H, with bonds to seven O and one H", "HSE06": -0.5, "r²SCAN": -0.48, "PBEsol": -0.45}, {"member": "interstitial H, 4.1 Å into the orthorhombic Hf₀.₅Zr₀.₅O₂ from interface 2: Hf16, bonded to the added H, with bonds to seven O and one H", "HSE06": -0.4, "r²SCAN": -0.37, "PBEsol": -0.34}], "agreement": {"margin": 0.1, "all methods": {"on_each_member's_sign": {"agree": 4, "disagree": 0}, "on_each_pair's_order": {"agree": 3, "disagree": 0, "too_close_to_tell": 3}}, "r²SCAN against HSE06": {"on_each_member's_sign": {"agree": 4, "disagree": 0}, "on_each_pair's_order": {"agree": 3, "disagree": 0, "too_close_to_tell": 3}, "mean_difference": 0.02, "mean_absolute_difference_as_percent_of_the_mean_size": 5.1, "mean_absolute_difference_in_changes_between_members_as_percent_of_their_mean_size": 7.3}, "PBEsol against HSE06": {"on_each_member's_sign": {"agree": 4, "disagree": 0}, "on_each_pair's_order": {"agree": 3, "disagree": 0, "too_close_to_tell": 3}, "mean_difference": 0.0425, "mean_absolute_difference_as_percent_of_the_mean_size": 10.8, "mean_absolute_difference_in_changes_between_members_as_percent_of_their_mean_size": 15.9}}}]}